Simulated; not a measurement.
{"fragment": "Cl", "formula": "Cl", "covered_by": "AlCl*, 5 in the cell, or 4.9 a nm²", "face": "RhAl(110)", "about": "Part of a network of reactions for the thermal atomic layer deposition of RhAl on itself. The slab was cut from the crystal at rev-vdW-DF2's lattice (a = 2.990 Å), and is 6.4 Å thick, with its lowest 50% of atoms held and Al and Rh outermost. In rev-vdW-DF2 it had the lowest surface energy of 8 endings of 5 low-index faces that aren't polar, each in its smallest cell, at chemical potentials midway between those of the film's equilibria with its two neighbouring solids. In rev-vdW-DF2's tests of this slab with Cl, CO and an adatom, a finer k-mesh than the energies' moved an energy of adsorption by up to 0.04 eV (2.3%), a wider cell (where the site was the same) by 0.009 eV (0.5%), and more held layers by 0.06 eV (3.7%), where the percentages are of those energies' mean size.", "method": "Plane-wave PAW DFT in our DFT code. rev-vdW-DF2 made the structures and vibrations, from starts that learned potentials proposed, and r²SCAN+rVV10, optB88-vdW and RPBE are single points on those structures. optB88-vdW is close kin to rev-vdW-DF2, so their agreement shows little. RPBE has no dispersion, so it binds large fragments too weakly, to the slab and to each other. A star marks what is adsorbed. Energies are electronic, with no zero-point energy unless they say so. PET-MAD ran with D3 dispersion. The slab is Al32Rh32, with its lowest 32 atoms held, in a cell of 1.01 nm² by 22.5 Å, with a dipole correction. Its k-mesh is 2×2 shifted for structures and 3×3 for energies, which are extrapolated from a Gaussian smearing of 0.2 eV. Each energy had a search for lower electronic states. rev-vdW-DF2's also tested for a magnet, and the other methods have spin only where it found one. In a bond or a structure the slab's atoms are marked (s) and the layer's (l), and z is from the slab's highest atom under the layer alone. Atoms count as bonded within 1.22 times the sum of their covalent radii plus 0.1 Å, and hollows of different stacking aren't told apart. Wavenumbers are with the slab held still, so by the reduced mass the stretch of a bond to one of its atoms is too low, by up to about half where that atom is much the lighter. The layer is held still too, so the stretch of a heavy atom's bond to one of its light atoms can be several times too low. The layer's copies are spectators, and whatever the equation names is added to them. Every structure has that same count, which stay whole on the slab but are arranged anew, and its energy is taken against the layer alone, as its own search arranged it, which needn't be the lowest way. What is added can squeeze the spectators into the rest of a small cell, which can cost more than on a wide face at this coverage. Only a metal atom that is added, bare or in a complex, may bond to spectators, and not if one of its ligands is their like. Any other bond to one counts as another species, and so as another step. Whether such a layer would form, or last at a process's temperature, isn't tested here.", "the_layer_alone_in_rev-vdW-DF2": {"copies_by_their_bonds": {"Al to 2 Al and 2 Rh": 5}, "contacts_of_bonding_length_between_copies": {"Al–Cl": 1, "Al–Al": 1}}, "known_errors": ["Against 9 binding energies of H, O and small molecules on Ru, Rh and Ir, derived from measurements, the mean absolute error was 0.33 eV (29% of the mean size) in rev-vdW-DF2, 0.49 (43%) in r²SCAN+rVV10, 0.33 (29%) in optB88-vdW and 0.29 (25%) in RPBE. In rev-vdW-DF2, all of them were too strong. RPBE's error is mostly that of NH₃ and two alkanes, which it binds too weakly or not at all. In rev-vdW-DF2, 7 differences between them of over 0.2 eV (0.61 on average) were 25% off, and 100% had the right sign. So rev-vdW-DF2 missed our pass mark (0.2 eV and 25%, with differences under 50% off and 85% right in sign). Trends between faces are barely tested. No measured case had a halogen, a precursor or a large ligand, or was on Mo or a compound.", "That check is of clean faces. Among spectators only two values were checked, water's binding among O on Ru and CO's barrier to burning among O on Rh (with 0.44 of a layer, against the measured 0.5), and the mean absolute error was 0.18 eV (20% of the mean size) in rev-vdW-DF2, 0.33 (37%) in r²SCAN+rVV10, 0.18 (21%) in optB88-vdW and 0.27 (30%) in RPBE. These are too few for a pass.", "A lower arrangement may exist. A fragment that is no step's reactant has seldom had such a start.", "Of 161 random states and tops on covered faces, a search twice as long from another seed found one lower by over 0.1 eV for 29 (18%), by 1.12 eV at most, and only a higher one for 25. It found one for 1 of the 2 that had none.", "In 14 random cases with no spin in the narrower cells, VASP's r²SCAN+rVV10 gave the saddles' heights over their two ends within 0.008 eV of this program's on average (1.0% of their mean size), and 0.04 eV at worst."], "search": "The learned potential PET-MAD relaxed 72 starts, and then 32 changes to the lowest. Some were set aside, as it bonded to a spectator (15 starts); a spectator broke up (3 starts). Another learned potential relaxed the lowest again. DFT relaxed 5 of the proposed structures.", "reaction": "Cl(g) → Cl*", "its_energy_eV": {"covered": {"rev-vdW-DF2": -3.26, "r²SCAN+rVV10": -3.41, "optB88-vdW": -3.18, "RPBE": -2.61, "range": "0.80 eV, 26% of their mean size (0.23 eV without RPBE)", "signs": "agree"}, "clean": {"rev-vdW-DF2": -3.55, "r²SCAN+rVV10": -3.69, "optB88-vdW": -3.5, "RPBE": -3.0}}, "rise_from_the_clean_face_eV": {"rev-vdW-DF2": 0.29, "r²SCAN+rVV10": 0.28, "optB88-vdW": 0.32, "RPBE": 0.39, "range": "0.11 eV, 34% of their mean size (0.04 eV without RPBE)", "signs": "agree"}, "in_rev-vdW-DF2": {"bonded": "Cl to 1 Al and 1 Rh", "bonded_on_the_clean_face": "Cl to 1 Al and 2 Rh", "bonds_to_the_slab_Å": {"Cl1–Al(s)": [2.35], "Cl1–Rh(s)": [2.61]}, "bader_charge_e": -0.7, "work_function_eV": {"the_layer_alone": 5.34, "with_it": 4.67}, "wavenumbers_cm-1": "55 119 217", "to_the_nearest_spectators_Å": ["Cl1–Al(l) 3.67", "Cl1–Al(l) 4.07", "Cl1–Al(l) 4.75"], "structure_Å": "Cl1 0.00 0.00 1.95; Al(s) -0.63 1.07 -0.04; Rh(s) 0.28 -1.40 -0.23; Al(l) -2.65 2.54 1.88; Al(l) -4.07 -0.19 1.88; Al(l) -0.66 4.70 1.84"}, "doubts": ["Some of these results are doubtful; see the notes after them."], "notes_on_the_results": {"doubts": ["In rev-vdW-DF2 3 of 5 starts of Cl* didn't stay as they were. The lowest of those bonded to a spectator, or changed or pushed off one, 1.08 eV below the given state, which may be short-lived."]}, "run_times": ["a search for a fragment's layers with the learned potential PET-MAD (86 atoms): 1,918 s on 16 vCPUs (AMD EPYC).", "anneals by molecular dynamics, and relaxations with a learned potential, and not DFT (74 atoms): 117 s on one shared H100.", "relaxations with a learned potential, and not DFT, 2 runs (74 to 75 atoms): 1 to 2 s each on one shared H100.", "rev-vdW-DF2 relaxation of a slab in our DFT code, 10 runs (74 to 75 atoms): 47 to 168 s each on 16 vCPUs (AMD EPYC, Intel Xeon).", "rev-vdW-DF2 single point on a slab in our DFT code, with a search for lower electronic states, 4 runs (74 to 75 atoms): 18 to 338 s each on 16 vCPUs (AMD EPYC, Intel Xeon).", "a search for a fragment's poses with the learned potential PET-MAD (65 atoms): 50 s on 16 vCPUs (Intel Xeon).", "a search for a fragment's poses among spectators with the learned potential PET-MAD (75 atoms): 310 s on 16 vCPUs (Intel Xeon).", "r²SCAN+rVV10 single point on a slab in our DFT code, with a search for lower electronic states, 2 runs (74 to 75 atoms): 69 to 96 s each on 16 vCPUs (AMD EPYC).", "optB88-vdW single point on a slab in our DFT code, with a search for lower electronic states, 2 runs (74 to 75 atoms): 29 to 42 s each on 16 vCPUs (AMD EPYC).", "RPBE single point on a slab in our DFT code, with a search for lower electronic states, 2 runs (74 to 75 atoms): 25 to 39 s each on 16 vCPUs (AMD EPYC, Intel Xeon).", "rev-vdW-DF2 force constants of an adsorbate by finite differences in our DFT code (75 atoms): 122 s on 16 vCPUs (Intel Xeon)."]}